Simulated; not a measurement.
{"formula": "C12H14CaN8", "space_group": "P2_1/c", "property": "effective masses", "method": {"name": "r²SCAN+rVV10 without spin–orbit coupling or phonons, as the bare bands' conductivity masses, averaged over each edge's carriers at 300 K", "program": "The DFT code and BoltzTraP2 26.3.1"}, "notes": ["The layers lie in the bc plane.", "A carrier's mass is the harmonic mean over directions.", "The distance to the next band is the least at one k-point, among the states within 0.1 eV of the edge.", "A density-of-states mass gives the effective density of states at 300 K, and can lie under the conductivity mass where a band isn't parabolic.", "Coordinates of k are in the reciprocal axes of the conventional cell.", "The remaining notes are on the crystal's structure and ground state.", "The gap in r²SCAN+rVV10 is typically 20 to 30% too narrow, by our tests."], "caution": "Some of these results are doubtful; see the notes after them.", "values": {"electron_mass_mₑ": 4.9, "electron_masses_by_direction_mₑ": {"along b": 3.0, "at 15° from the normal to the bc plane": 5.8, "at 15° from c": 9.5}, "electron_mass_within_layers_mₑ": 4.5, "electron_density_of_states_mass_mₑ": 5.6, "effective_density_of_conduction_states_at_300_K_per_cm3": 3.3e+20, "conduction_bottom_at": "near k = (0.16, 0, −0.54)", "distance_to_the_next_conduction_band_eV": 0.0, "hole_mass_mₑ": 6.7, "hole_masses_by_direction_mₑ": {"at 3° from c": 3.9, "along b": 6.2, "at 3° from the normal to the bc plane": 34}, "hole_mass_within_layers_mₑ": 4.8, "hole_density_of_states_mass_mₑ": 5.7, "effective_density_of_valence_states_at_300_K_per_cm3": 3.4e+20, "valence_top_at": "Γ", "distance_to_the_next_valence_band_eV": 0.0}, "structure": {"cell": {"a": 8.862, "b": 8.554, "c": 10.191, "beta": 114.61}, "sites": [["Ca", "2a", 0, 0, 0], ["C", "4e", 0.0912, 0.2216, 0.7619], ["C", "4e", 0.1972, 0.0658, 0.3729], ["C", "4e", 0.2081, 0.1784, 0.4734], ["C", "4e", 0.2797, 0.6949, 0.1713], ["C", "4e", 0.3627, 0.6623, 0.5402], ["C", "4e", 0.4308, 0.6371, 0.1881], ["N", "4e", 0.1222, 0.1301, 0.2374], ["N", "4e", 0.14, 0.1849, 0.9019], ["N", "4e", 0.2387, 0.6791, 0.5791], ["N", "4e", 0.4815, 0.7297, 0.1044], ["H", "4e", 0.032, 0.1384, 0.6758], ["H", "4e", 0.1968, 0.654, 0.2171], ["H", "4e", 0.2385, 0.5544, 0.889], ["H", "4e", 0.2581, 0.1704, 0.5895], ["H", "4e", 0.3696, 0.574, 0.4674], ["H", "4e", 0.4154, 0.2101, 0.4143], ["H", "4e", 0.5057, 0.5407, 0.249]], "relaxed_in": "r²SCAN+rVV10", "starting_structure": "a measured one from the Crystallography Open Database"}, "ground_state": {"method": "r²SCAN+rVV10", "program": "dft", "energy_above_hull_meV_per_atom": 163, "magnetic_order": "none"}, "notes_on_the_results": {"on_the_method": {"known_error": "We have no test on bands as narrow as its electrons' and holes', whose masses depend strongly on the functional, and whose real carriers often hop as small polarons."}}, "run_times": {"this_property": ["r²SCAN+rVV10 single point with band energies, 6 runs (70 atoms, 16 k-points): from 10 s (bands at 1 k-point) to 82 s (bands at 320 k-points) on 16 vCPUs (AMD EPYC), summing to 5.0 min.", "BoltzTraP2, band interpolation and Boltzmann transport (70 atoms, 8 bands, 303 irreducible k-points): 3 s on 4 vCPUs (Intel Xeon).", "Together these used 81 vCPU-minutes."]}}